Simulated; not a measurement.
{"formula": "ScMgZn2", "space_group": "P6_3/mmc", "property": "optical response and colour of a metal", "method": {"name": "r²SCAN", "program": "dft", "known_error": "In our tests on 21 metals, its reflectance near 633 nm missed the measured one by 4 percentage points in the median, but by 19 to 28 in copper, TiN and AuAl₂, and in an earlier test by 38 in VN."}, "notes": ["The spectrum is that of independent particles, without local fields or spin–orbit coupling. The free electrons' damping isn't calculated, but taken as 0.1 eV. The transitions between bands are smeared by 0.1 eV, and their lifetimes, which would smooth peaks and dips, are left out.", "A reflectance is a flat surface's at normal incidence, and the colour is that of its mirror reflection in daylight. They and ε are means over polarisations. The film is free-standing and has that mean ε, and the sunlight is AM1.5G. The sphere is far smaller than the wavelength, and a value for a range is a mean over photon energy. The dip is the lowest clear local minimum from 390 to 750 nm, and its place is only rough.", "The lowest plasmon is taken as the first energy at which ε₁ rises through zero with an ε₂ under 2, or under 5 if that zero is sharp. The strongest peak of energy loss can lie far higher. Over 8 eV ε₁ often grazes zero, so the plasmon can be many eV wide, and another zero could have counted. Its energy hasn't been tested against measurement."], "structure": {"cell": {"a": 4.547, "c": 8.066}, "sites": [["Sc", "2c", "1/3", "2/3", 0.25], ["Mg", "2a", 0, 0, 0], ["Zn", "4f", "1/3", "2/3", 0.5954]], "relaxed_in": "r²SCAN", "starting_structure": "a calculated one from the Open Quantum Materials Database"}, "values": {"unscreened_plasma_energy_of_free_electrons_eV": 3.59, "least_unscreened_plasma_energy_over_polarisations_eV": 3.23, "polarisation_of_plasmon_and_onset": "along c", "lowest_plasmon_eV": 12.61, "interband_onset_eV": null, "reflectance_percent": {"450 nm": 44, "550 nm": 51, "633 nm": 53, "650 nm": 53}, "permittivity_at_633_nm": {"ε1": -0.79, "ε2": 17}, "dip_in_reflectance": {"wavelength_nm": 430, "reflectance_percent": 43}, "interband_ε2": {"0.5 eV": 27, "0.75 eV": 32, "1 eV": 31, "1.25 eV": 31, "1.5 eV": 26, "2 eV": 17, "3 eV": 15, "5 eV": 8.6}, "plasmonic_quality_−ε1/ε2_at_633_nm": 0.05, "colour_CIELAB": {"L*": 77, "a*": -3, "b*": 6, "C*": 7}, "sunlight_absorbed_by_an_opaque_piece_percent": 45, "daylight_through_a_10_nm_film_percent": 26, "width_of_hyperbolic_range_eV": 0.0, "absorption_of_a_small_sphere_in_water_um2_per_um3": {"400 to 700 nm": 16, "700 to 1350 nm": 5.2}, "mean_interband_ε2_from_800_to_2500_nm": 30}, "ground_state": {"method": "r²SCAN", "program": "dft", "energy_above_hull_meV_per_atom": 36, "magnetic_order": "none"}, "notes_on_the_results": {"notes": ["The free electrons' plasma energy is 3.59 eV (3.2 across c and 4.2 along c). The plasmon is given for light polarised along c, where the crystal conducts best. That polarisation's ε₁ first rises through zero at 0.70 eV, but with an ε₂ of 23 that is too damped to count as a plasmon. The lowest zero that is sharp, or has little loss, is the plasmon at 12.61 eV.", "Up to 8 eV, the mean ε₂ of the transitions between bands has local peaks of 36 at 0.9 eV and 18 at 3.2 eV. For light polarised along c, the ε₂ of the transitions between bands is already over 1 at 0.3 eV, the lowest energy that is looked at, so no onset is given. A clear window, in which it stays under 1 just above the plasmon, is looked for only where the plasmon lies under 5 eV.", "At 633 nm, by axis, ε is −2.3 + 17i across c and 2.2 + 17i along c. Depending on the polarisation, it reflects 54% across c and 49% along c, a contrast of 5 points.", "Between 0.5 and 5 eV, a small sphere of it in water absorbs with its most prominent peak at 2.65 eV, where its cross-section for each volume is 21 μm² per μm³ and ε is −0.32 + 10i for the polarisation that absorbs most. By 5 eV that cross-section has risen further, to 61. The sphere's plasmon needs ε₁ near −3.5 and a small ε₂.", "From 1.82 eV to 2.66 eV, ε₁ is negative for one polarisation and positive for another, and that is the widest of several such stretches. But to count as hyperbolic it has to be larger in size than ε₂ in both, and no such range is 0.05 eV wide. Within that stretch it comes nearest at 2.39 eV, where ε is −2.7 + 15i across c and 4.2 + 22i along c.", "The remaining notes are on the crystal's structure and ground state.", "The crystal lies 36 meV per atom above another structure of this formula, one from the Materials Project in space group Fm-3m."]}, "run_times": {"this_property": ["r²SCAN single point with independent-particle optics (8 atoms, 600 k-points, 99 bands, k·p interpolation between the k-points): 96 s on 4 vCPUs (Intel Xeon)."]}}